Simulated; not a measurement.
{"fragment": "Al(CH3)2Cl", "formula": "AlC2H6Cl", "covered_by": "hfac*, 4 in the cell, or 2.2 a nm²", "abbreviations": {"hfac": "hexafluoroacetylacetonate, C5HO2F6"}, "face": "θ-CuAl₂(001)", "about": "Part of a network of reactions for the thermal atomic layer deposition of CuAl2 on itself. The slab was cut from the crystal at rev-vdW-DF2's lattice (a = 6.044, c = 4.870 Å), and is 7.1 Å thick, with its lowest 55% of atoms held and Al outermost. In rev-vdW-DF2 it had the lowest surface energy of 29 endings of 9 low-index faces that aren't polar, each in its smallest cell, at chemical potentials midway between those of the film's equilibria with its two neighbouring solids. In rev-vdW-DF2's tests of this slab with Cl, CO and an adatom, a finer k-mesh than the energies' moved an energy of adsorption by up to 0.07 eV (5.8%), a wider cell (where the site was the same) by 0.02 eV (1.8%), and more held layers by 0.10 eV (8.0%), where the percentages are of those energies' mean size. The film is taken to be this form of the crystal, though it may grow in another, or be amorphous.", "method": "Plane-wave PAW DFT in our DFT code. rev-vdW-DF2 made the structures and vibrations, from starts that learned potentials proposed, and r²SCAN+rVV10, optB88-vdW and RPBE are single points on those structures. optB88-vdW is close kin to rev-vdW-DF2, so their agreement shows little. RPBE has no dispersion, so it binds large fragments too weakly, to the slab and to each other. A star marks what is adsorbed. Energies are electronic, with no zero-point energy unless they say so. PET-MAD ran with D3 dispersion. The slab is Al80Cu30, with its lowest 60 atoms held, in a cell of 1.83 nm² by 30 Å, with a dipole correction. Its k-mesh is 2×2 shifted for structures and 3×3 for energies, which are extrapolated from a Gaussian smearing of 0.2 eV. Each energy had a search for lower electronic states. rev-vdW-DF2's also tested for a magnet, and the other methods have spin only where it found one. In a bond or a structure the slab's atoms are marked (s) and the layer's (l), and z is from the slab's highest atom under the layer alone. Atoms count as bonded within 1.22 times the sum of their covalent radii plus 0.1 Å, and hollows of different stacking aren't told apart. Wavenumbers are with the slab held still, so by the reduced mass the stretch of a bond to one of its atoms is too low, by up to about half where that atom is much the lighter. The layer is held still too, so the stretch of a heavy atom's bond to one of its light atoms can be several times too low. The layer's copies are spectators, and whatever the equation names is added to them. Every structure has that same count, which stay whole on the slab but are arranged anew, and its energy is taken against the layer alone, as its own search arranged it, which needn't be the lowest way. What is added can squeeze the spectators into the rest of a small cell, which can cost more than on a wide face at this coverage. Only a metal atom that is added, bare or in a complex, may bond to spectators, and not if one of its ligands is their like. Any other bond to one counts as another species, and so as another step. Whether such a layer would form, or last at a process's temperature, isn't tested here.", "the_layer_alone_in_rev-vdW-DF2": {"copies_by_their_bonds": {"C to 1 Al; O to 1 Al; O to 2 Al": 2, "C to 1 Al; O to 2 Al (×2)": 2}}, "known_errors": ["Against 9 binding energies of H, O and small molecules on Ru, Rh and Ir, derived from measurements, the mean absolute error was 0.33 eV (29% of the mean size) in rev-vdW-DF2, 0.49 (43%) in r²SCAN+rVV10, 0.33 (29%) in optB88-vdW and 0.29 (25%) in RPBE. In rev-vdW-DF2, all of them were too strong. RPBE's error is mostly that of NH₃ and two alkanes, which it binds too weakly or not at all. In rev-vdW-DF2, 7 differences between them of over 0.2 eV (0.61 on average) were 25% off, and 100% had the right sign. So rev-vdW-DF2 missed our pass mark (0.2 eV and 25%, with differences under 50% off and 85% right in sign). Trends between faces are barely tested. No measured case had a halogen, a precursor or a large ligand, or was on Mo or a compound.", "In all 26 whole reactions that were checked against tabulated enthalpies (of metal halides, carbonyls and RuO₄), all four methods put the way from the gaseous precursor to the film too far uphill, by a mean 1.6 to 1.9 eV a molecule (47% to 57% of the mean size). Their spread doesn't show this error, and how it's shared among the steps is unknown.", "That check is of clean faces. Among spectators only two values were checked, water's binding among O on Ru and CO's barrier to burning among O on Rh (with 0.44 of a layer, against the measured 0.5), and the mean absolute error was 0.18 eV (20% of the mean size) in rev-vdW-DF2, 0.33 (37%) in r²SCAN+rVV10, 0.18 (21%) in optB88-vdW and 0.27 (30%) in RPBE. These are too few for a pass.", "A lower arrangement may exist. A fragment that is no step's reactant has seldom had such a start.", "Of 161 random states and tops on covered faces, a search twice as long from another seed found one lower by over 0.1 eV for 29 (18%), by 1.12 eV at most, and only a higher one for 25. It found one for 1 of the 2 that had none.", "In 14 random cases with no spin in the narrower cells, VASP's r²SCAN+rVV10 gave the saddles' heights over their two ends within 0.008 eV of this program's on average (1.0% of their mean size), and 0.04 eV at worst."], "search": "The learned potential PET-MAD relaxed 112 starts, and then 112 changes to the lowest. The starts brought the free molecule down onto the layer or into a hole in it, or took its poses from the clean face, so a lower form may lie behind a barrier. Some were set aside, as a spectator broke up (13 starts); it broke up (2 starts); one of the slab's atoms left its site (1 start). Another learned potential relaxed the lowest again. DFT relaxed 6 of the proposed structures.", "reaction": "Al(CH3)2Cl(g) → Al(CH3)2Cl*", "its_energy_eV": {"covered": {"rev-vdW-DF2": -0.9, "r²SCAN+rVV10": -1.23, "optB88-vdW": -1.11, "RPBE": 0.66, "range": "1.89 eV, 194% of their mean size (0.33 eV without RPBE)", "signs": "differ, but only by RPBE's"}, "clean": {"rev-vdW-DF2": -1.33, "r²SCAN+rVV10": -1.44, "optB88-vdW": -1.39, "RPBE": -0.57}}, "rise_from_the_clean_face_eV": {"rev-vdW-DF2": 0.43, "r²SCAN+rVV10": 0.21, "optB88-vdW": 0.27, "RPBE": 1.23, "range": "1.02 eV, 191% of their mean size (0.22 eV without RPBE)", "signs": "agree"}, "entrance": "PET-MAD pressed the molecule through the layer onto the slab and lifted it off in several ways, and DFT relaxed only the highest point of the lowest one or two, with the height of its centre held and springs that keep its bonds from stretching far, which can raise it. A point whose layer then moved by over 0.8 Å is passed over, so the easiest way in may be lower. It lay 2.5 Å from the slab, and at -0.67 eV against the free molecule in rev-vdW-DF2. So no clear barrier over the gas was seen, but the potential may hide one further in. The layer moved by up to 0.7 Å in that relaxation, so a point further in may lie higher.", "in_rev-vdW-DF2": {"bonded": "Cl to 1 Al; Al to a spectator's O", "bonded_on_the_clean_face": "Al to 2 Al; Cl to 1 Al", "bonds_to_the_slab_Å": {"Cl10–Al(s)": [2.39]}, "own_bonds_Å": {"Al1–C2": 1.96, "Al1–C6": 1.95, "Al1–Cl10": 2.3}, "bader_charge_e": "not given, as its basins were doubtful", "work_function_eV": {"the_layer_alone": 4.99, "with_it": 4.93}, "to_the_nearest_spectators_Å": ["Al1–O(l) 1.91", "H3–F(l) 2.49", "Cl10–F(l) 3.04"], "structure_Å": "Al1 0.00 0.00 3.10; C2 -1.06 1.56 2.57; H3 -0.46 2.34 2.07; H4 -1.53 2.02 3.45; H5 -1.88 1.26 1.90; C6 0.09 -0.41 5.01; H7 -0.69 -1.12 5.32; H8 -0.09 0.52 5.56; H9 1.06 -0.82 5.34; Cl10 2.10 0.10 2.18; Al(s) 1.88 -0.63 -0.09; O(l) -0.45 -1.41 1.90; F(l) 0.71 4.39 2.86; F(l) 4.60 1.15 3.55"}, "notes": ["Some of the clean face's values are from a cell of another width.", "Al(CH3)2Cl* is bound differently on the clean face (Al to 2 Al; Cl to 1 Al), so the two faces' values are of unlike states."], "run_times": ["a search for a fragment's layers with the learned potential PET-MAD (208 atoms): 3,384 s on 16 vCPUs (AMD EPYC).", "anneals by molecular dynamics, and relaxations with a learned potential, and not DFT (166 atoms): 98 s on one shared H100.", "relaxations with a learned potential, and not DFT, 2 runs (166 to 176 atoms): 2 to 4 s each on one shared H100.", "rev-vdW-DF2 relaxation of a slab in our DFT code, 11 runs (166 to 176 atoms): 114 to 1,954 s each on 16 vCPUs (AMD EPYC, Intel Xeon).", "rev-vdW-DF2 single point on a slab in our DFT code, with a search for lower electronic states, 3 runs (166 atoms): 57 to 302 s each on 16 vCPUs (AMD EPYC).", "a search for a fragment's poses with the learned potential PET-MAD (120 atoms): 1,114 s on 16 vCPUs (AMD EPYC).", "a search for a fragment's poses among spectators with the learned potential PET-MAD (176 atoms): 4,050 s on 16 vCPUs (AMD EPYC).", "a run of our DFT code that needed more memory, 5 runs (166 to 176 atoms): 249 to 665 s each on 16 vCPUs (AMD EPYC, Intel Xeon).", "rev-vdW-DF2 single point on a slab in our DFT code, with a search for lower electronic states, 5 runs (166 to 176 atoms): 189 to 474 s each on 32 vCPUs (AMD EPYC, Intel Xeon).", "r²SCAN+rVV10 single point on a slab in our DFT code, with a search for lower electronic states, 4 runs (166 to 176 atoms): 887 to 1,025 s each on 16 vCPUs (Intel Xeon).", "optB88-vdW single point on a slab in our DFT code, with a search for lower electronic states, 4 runs (166 to 176 atoms): 142 to 343 s each on 16 vCPUs (AMD EPYC, Intel Xeon).", "RPBE single point on a slab in our DFT code, with a search for lower electronic states, 4 runs (166 to 176 atoms): 96 to 192 s each on 16 vCPUs (AMD EPYC, Intel Xeon).", "rev-vdW-DF2 force constants of an adsorbate by finite differences in our DFT code, 2 runs (176 atoms): 1,023 to 2,932 s each on 16 vCPUs (Intel Xeon).", "rev-vdW-DF2 relaxation with a molecule's height held in our DFT code, with the learned potential PET-MAD choosing the steps, 2 runs (176 atoms): 538 to 810 s each on 16 vCPUs (Intel Xeon)."]}